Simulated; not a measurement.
{"property": "hyperfine couplings of a paramagnetic defect, as ESR and ENDOR would see them", "host": "wurtzite GaN", "formula": "GaN", "defect": "Mo on a site of Ga", "symbol": "Mo_Ga", "charge": 1, "spin_S": "1", "method": "Every coupling is calculated by DFT, and not measured, in the plane-wave PAW program VASP 6.6.1 (a patched build), with the tensors as in Szász, Hornos, Marsman and Gali (Phys. Rev. B 88, 075202). Each is under its method's name: the screened hybrid HSE06; DD-PBE0, an unscreened hybrid with a share of 1/ε∞ = 0.184 of exact exchange (with ε∞ from r²SCAN in our DFT code); the meta-GGA r²SCAN; or the GGA PBEsol. With less exact exchange a trapped carrier tends to spread further. The cell has 156 sites, on r²SCAN's lattice from our DFT code, with the Γ point alone, a cutoff of 405 eV and the PAW files Ga_d_GW, Mo_sv_GW and N. The starting structure and the spin came from an earlier search over sites, shapes and spins, in r²SCAN and HSE06 in our DFT code. HSE06 relaxed it at that spin, aiming at forces under 0.05 eV/Å. Each method was then made self-consistent at that one structure and spin, from HSE06's orbitals. To show the one k-point's error, which is probably smaller in the hybrids, PBEsol was also run on a 2×2×2 Monkhorst–Pack mesh. The contact term includes VASP's perturbative term for the core's polarisation at Mo and N, which VASP finds with a GGA's potential in every method. It leaves out the frozen core's polarisation at Ga. No zero-field splitting is given, since this method can't give one for spins on heavier atoms or on separate anions. The calculation is scalar-relativistic, with no spin–orbit coupling, and so has no g shift and no orbital term. It has no vibrations either. Nuclear spins, moments and abundances are from EasySpin's table, after Stone (IAEA INDC(NDS)-0658 and 0650).", "lab_check": "For transition-metal guests' own nuclei, the method missed its check against 28 measured couplings: HSE06's median error in a coupling's size was 39%, with 8 within 30%. DD-PBE0's was 39%, r²SCAN's 51% and PBEsol's 48%. Even the 16 d³ and d⁵ ions of V to Fe, which have little orbital moment, were all too small in size in HSE06, by 30 to 57%. The 5 d⁷ and d⁸ ions of Co, Ni and Cu, whose orbital term is left out, were all too large, by 15 to 216%. For nuclei other than transition-metal guests' own, the method passed its check against 73 measured couplings of 45 centres: HSE06's median error in a coupling's size was 7%, with 65 within 30%. DD-PBE0's was 7%, r²SCAN's 10% and PBEsol's 19%. HSE06's median error in 16 measured quadrupole couplings' sizes was 8%, and 58 of 71 centres had the point group of their source's model. Signs weren't checked, and many of the measured values were read from abstracts or from others' tables. Another 8 measured centres have no finished calculation.", "known_error": "In tests in HSE06 on a few centres, the largest coupling of the atom with the most spin changed by up to 7% in a cell twice as large (5 centres, in SiC, AlN, Si₃N₄ and HfO₂), by up to 3% with a higher cutoff and finer grids (9 centres), and by under 1% when relaxed further (10). In the first two of those tests, weaker couplings changed by up to 11% and 6%. All of those were at the Γ point. For five more centres in smaller cells of InGaZnO₄, In₂O₃ and ZnO, three of them at a mean-value point, the higher cutoff and finer grids changed none by over 4%. In narrower gaps the spin reaches further, and the errors are larger: for Se⁺ in Si, in PBEsol, 512 sites on a mesh changed the nearest Si's coupling by about 20%, and a weaker one by over a factor of two. Each PAW file was tested on a few small radicals or free ions, against all-electron X2C in PySCF in the same functional, with the coupling's operator by our own code. Each isotope below has VASP's error in a for the worst test with s-like spin, and for the worst with pure p or d spin, whose a comes from polarisation alone, where there was such a test. Those errors are percentages of the all-electron HSE06 value, and a positive one lies on the side away from zero. With p or d spin, much of r²SCAN's and PBEsol's difference from HSE06 in a is this error in the core's treatment, so b and the atoms' spins compare the functionals more fairly. The field gradients weren't tested in that way. Quadrupole couplings of B, Zn, Ga, Ge and In may be somewhat off. Searching 47 defects again, with three times the random moves, found a state that was over 0.1 eV lower at 5 of their 154 stable charges (3%), all in oxides.", "definitions": "Couplings are for H = S·A·I, with the state's whole spin S, and include the sign of the isotope's magnetic moment. The isotropic part a is the contact term. The axial part b is half of the dipolar principal value of largest size, so an axial tensor has a + 2b along its axis and a − b across it. At g = 2, 28.0 MHz splits a line by 1 mT. Vzz is the electric field gradient's principal value of largest size, and η is |Vxx − Vyy|/|Vzz|. In the methods other than HSE06, b and Vzz are from the principal values whose axes lie nearest to HSE06's. An atom's spin is the net spin, in electrons, of all the space that is nearer to it than to any other atom, so a vacancy's is shared among its neighbours. The parts by angular momentum are those within its PAW sphere, which misses much of a diffuse orbital and can take in some of a neighbour's. Places are in Å from the defect's middle. They and the axes are in the Cartesian frame of the primitive cell below. A small v is a vacancy.", "notes": ["Spin lies in the d shell of Mo. Except in high-spin d⁵ and octahedral d³, the missing orbital term can change its couplings by up to a factor of three, or even their sign."], "structure_in_HSE06": {"in_words": "One Mo lies on a 4-fold site of Ga, with 4 N at 1.97 to 2.02 Å.", "atoms_as_element_x_y_z_spin": ["Mo 0.00 0.00 0.00 1.57", "N 0.00 1.89 -0.57 0.06", "N -1.64 -0.94 -0.57 0.06", "N 1.64 -0.94 -0.57 0.06", "N 0.00 0.00 2.02 0.07"]}, "spin_on_all_atoms_by_element": {"HSE06": {"Ga": 0.14, "Mo": 1.57, "N": 0.29}, "DD-PBE0": {"Ga": 0.15, "Mo": 1.54, "N": 0.31}, "r²SCAN": {"Ga": 0.16, "Mo": 1.52, "N": 0.32}, "PBEsol": {"Ga": 0.19, "Mo": 1.45, "N": 0.37}, "PBEsol on the mesh": {"Ga": 0.19, "Mo": 1.44, "N": 0.37}}, "isotopes": {"⁹⁵Mo": {"I": "5/2", "γ/2π_MHz/T": -2.788, "Q_barn": -0.022, "natural_abundance_percent": 15.92, "tests_on_radicals": {"with pure d spin": {"all_electron_a_in_HSE06_MHz": 182, "VASP's_error_percent": {"HSE06": -7, "r²SCAN": -14, "PBEsol": -7}}}}, "⁶⁹Ga": {"I": "3/2", "γ/2π_MHz/T": 10.248, "Q_barn": 0.171, "natural_abundance_percent": 60.108, "tests_on_radicals": {"with s-like spin": {"all_electron_a_in_HSE06_MHz": 1783, "VASP's_error_percent": {"HSE06": -1, "r²SCAN": -3, "PBEsol": 0}}, "with pure p spin": {"all_electron_a_in_HSE06_MHz": -310, "VASP's_error_percent": {"HSE06": 22, "r²SCAN": 31, "PBEsol": 5}}, "VASP's_error_in_b_in_HSE06_percent": -2}}, "¹⁴N": {"I": "1", "γ/2π_MHz/T": 3.078, "Q_barn": 0.02044, "natural_abundance_percent": 99.632, "tests_on_radicals": {"with s-like spin": {"all_electron_a_in_HSE06_MHz": 127, "VASP's_error_percent": {"HSE06": 2, "r²SCAN": 13, "PBEsol": 5}}, "with pure p spin": {"all_electron_a_in_HSE06_MHz": 26.2, "VASP's_error_percent": {"HSE06": 6, "r²SCAN": 67, "PBEsol": 22}}, "VASP's_error_in_b_in_HSE06_percent": 3}}}, "about_the_shells": "No symmetry was imposed on the runs. The approximate point group has those of the crystal's operations that keep the nearby atoms within 0.07 Å (0.2 Å in a flexible network, if its bonds match), and the main spins and their couplings within 15%, in HSE06 or on a mesh if one was run. Spins and tensors are averaged over it, since the supercell and its k-point often have less symmetry than the defect. Where they split like nuclei by more than that, the group found is too low. A shell is the nuclei of one element that lie about as far from the defect's middle and whose principal values match within about 5% of the largest, by symmetry or by chance. Its values are their mean, and its place, neighbours and axis are those of one of them. Only the defect's own atoms, those with the most spin and the most strongly coupled are given, and none that lies nearly as close to the defect's image in the next cell. The values are for one frozen structure, whose spin can be gathered on fewer atoms than ESR finds. A real centre that hops or tunnels between like distortions shows their average, and one on another of the host's sites may differ.", "approximate_point_group": "C3v", "shells": [{"nucleus": "⁹⁵Mo", "count": 1, "role": "the defect's own and the one with the most spin in HSE06", "place_Å": "0.00 0.00 0.00", "neighbours": "4 N at 1.97 to 2.02 Å", "spin_on_each_atom": {"HSE06": 1.566, "DD-PBE0": 1.544, "r²SCAN": 1.522, "PBEsol": 1.446, "PBEsol on the mesh": 1.444}, "spin_in_its_sphere_in_HSE06": {"s": 0.008, "p": -0.006, "d": 1.403}, "isotropic_a_MHz": {"HSE06": 69.0, "DD-PBE0": 67.2, "r²SCAN": 60.2, "PBEsol": 46.5, "PBEsol on the mesh": 46.4}, "core's_part_of_a_in_HSE06_MHz": 16.3, "axial_b_MHz": {"HSE06": -4.31, "DD-PBE0": -4.29, "r²SCAN": -3.89, "PBEsol": -4.22, "PBEsol on the mesh": -4.22}, "principal_values_in_HSE06_MHz": [73.4, 73.4, 60.4], "axis_of_b_in_HSE06": "0.00 0.00 1.00", "quadrupole_coupling_eQVzz/h_MHz": {"HSE06": -0.49, "DD-PBE0": -0.5, "r²SCAN": -0.65, "PBEsol": -0.54, "PBEsol on the mesh": -0.55}, "η_in_HSE06": 0.0}, {"nucleus": "⁶⁹Ga", "count": 3, "place_Å": "1.62 -0.94 -2.55", "from_the_nearest_atom_with_the_most_spin_Å": 3.17, "neighbours": "4 N at 1.93 to 1.99 Å", "spin_on_each_atom": {"HSE06": 0.011, "DD-PBE0": 0.011, "r²SCAN": 0.012, "PBEsol": 0.014, "PBEsol on the mesh": 0.014}, "spin_in_its_sphere_in_HSE06": {"s": 0.005, "p": 0.007, "d": 0.001}, "isotropic_a_MHz": {"HSE06": 49.1, "DD-PBE0": 51.7, "r²SCAN": 58.9, "PBEsol": 63.4, "PBEsol on the mesh": 64.1}, "axial_b_MHz": {"HSE06": 2.62, "DD-PBE0": 2.67, "r²SCAN": 2.71, "PBEsol": 2.81, "PBEsol on the mesh": 2.83}, "principal_values_in_HSE06_MHz": [54.4, 46.8, 46.3], "axis_of_b_in_HSE06": "0.00 0.00 1.00", "quadrupole_coupling_eQVzz/h_MHz": {"HSE06": 16.3, "DD-PBE0": 16.3, "r²SCAN": 16.0, "PBEsol": 16.0, "PBEsol on the mesh": 16.0}, "η_in_HSE06": 0.49}, {"nucleus": "⁶⁹Ga", "count": 6, "place_Å": "3.24 0.01 0.09", "from_the_nearest_atom_with_the_most_spin_Å": 3.24, "neighbours": "4 N at 1.93 to 1.98 Å", "spin_on_each_atom": {"HSE06": 0.012, "DD-PBE0": 0.012, "r²SCAN": 0.013, "PBEsol": 0.014, "PBEsol on the mesh": 0.014}, "spin_in_its_sphere_in_HSE06": {"s": 0.004, "p": 0.008, "d": 0.001}, "isotropic_a_MHz": {"HSE06": 40.9, "DD-PBE0": 43.0, "r²SCAN": 50.3, "PBEsol": 53.1, "PBEsol on the mesh": 54.9}, "axial_b_MHz": {"HSE06": 2.46, "DD-PBE0": 2.51, "r²SCAN": 2.58, "PBEsol": 2.68, "PBEsol on the mesh": 2.68}, "principal_values_in_HSE06_MHz": [45.8, 38.5, 38.4], "axis_of_b_in_HSE06": "0.82 0.48 0.31", "quadrupole_coupling_eQVzz/h_MHz": {"HSE06": 13.6, "DD-PBE0": 13.5, "r²SCAN": 13.2, "PBEsol": 13.4, "PBEsol on the mesh": 13.3}, "η_in_HSE06": 0.43}, {"nucleus": "⁶⁹Ga", "count": 3, "place_Å": "1.61 -0.93 2.68", "from_the_nearest_atom_with_the_most_spin_Å": 3.27, "neighbours": "4 N at 1.94 to 1.98 Å", "spin_on_each_atom": {"HSE06": 0.011, "DD-PBE0": 0.012, "r²SCAN": 0.012, "PBEsol": 0.015, "PBEsol on the mesh": 0.015}, "spin_in_its_sphere_in_HSE06": {"s": 0.003, "p": 0.006, "d": 0.002}, "isotropic_a_MHz": {"HSE06": 32.0, "DD-PBE0": 33.8, "r²SCAN": 38.9, "PBEsol": 41.4, "PBEsol on the mesh": 42.7}, "axial_b_MHz": {"HSE06": 2.16, "DD-PBE0": 2.21, "r²SCAN": 2.24, "PBEsol": 2.38, "PBEsol on the mesh": 2.38}, "principal_values_in_HSE06_MHz": [36.3, 30.0, 29.8], "axis_of_b_in_HSE06": "0.85 -0.49 0.19", "quadrupole_coupling_eQVzz/h_MHz": {"HSE06": 10.6, "DD-PBE0": 10.6, "r²SCAN": 10.4, "PBEsol": 10.8, "PBEsol on the mesh": 10.8}, "η_in_HSE06": 0.04}, {"nucleus": "¹⁴N", "count": 1, "place_Å": "0.00 0.00 2.02", "from_the_nearest_atom_with_the_most_spin_Å": 2.02, "neighbours": "3 Ga at 1.98 Å and 1 Mo at 2.02 Å", "spin_on_each_atom": {"HSE06": 0.072, "DD-PBE0": 0.074, "r²SCAN": 0.076, "PBEsol": 0.084, "PBEsol on the mesh": 0.084}, "spin_in_its_sphere_in_HSE06": {"s": -0.001, "p": 0.017}, "isotropic_a_MHz": {"HSE06": -2.56, "DD-PBE0": -2.47, "r²SCAN": 0.02, "PBEsol": -2.37, "PBEsol on the mesh": -2.33}, "core's_part_of_a_in_HSE06_MHz": -0.81, "axial_b_MHz": {"HSE06": -1.06, "DD-PBE0": -1.04, "r²SCAN": -0.95, "PBEsol": -0.96, "PBEsol on the mesh": -0.96}, "principal_values_in_HSE06_MHz": [-4.69, -1.5, -1.5], "axis_of_b_in_HSE06": "0.00 0.00 1.00", "quadrupole_coupling_eQVzz/h_MHz": {"HSE06": -0.21, "DD-PBE0": -0.23, "r²SCAN": -0.23, "PBEsol": -0.31, "PBEsol on the mesh": -0.32}, "η_in_HSE06": 0.0}, {"nucleus": "¹⁴N", "count": 3, "place_Å": "1.64 -0.94 -0.57", "from_the_nearest_atom_with_the_most_spin_Å": 1.97, "neighbours": "1 Mo at 1.97 Å and 3 Ga at 1.98 to 1.99 Å", "spin_on_each_atom": {"HSE06": 0.055, "DD-PBE0": 0.057, "r²SCAN": 0.059, "PBEsol": 0.066, "PBEsol on the mesh": 0.066}, "spin_in_its_sphere_in_HSE06": {"s": -0.002, "p": 0.005}, "isotropic_a_MHz": {"HSE06": -2.69, "DD-PBE0": -2.54, "r²SCAN": -0.52, "PBEsol": -2.28, "PBEsol on the mesh": -2.26}, "core's_part_of_a_in_HSE06_MHz": -0.34, "axial_b_MHz": {"HSE06": -0.85, "DD-PBE0": -0.82, "r²SCAN": -0.76, "PBEsol": -0.71, "PBEsol on the mesh": -0.71}, "principal_values_in_HSE06_MHz": [-4.38, -2.41, -1.27], "axis_of_b_in_HSE06": "0.82 -0.47 -0.32", "quadrupole_coupling_eQVzz/h_MHz": {"HSE06": -0.48, "DD-PBE0": -0.49, "r²SCAN": -0.46, "PBEsol": -0.55, "PBEsol on the mesh": -0.55}, "η_in_HSE06": 0.49}, {"nucleus": "¹⁴N", "count": 3, "place_Å": "1.59 -0.92 4.63", "from_the_nearest_atom_with_the_most_spin_Å": 4.98, "neighbours": "4 Ga at 1.94 to 1.95 Å", "spin_on_each_atom": {"HSE06": 0.003, "DD-PBE0": 0.004, "r²SCAN": 0.004, "PBEsol": 0.005, "PBEsol on the mesh": 0.005}, "spin_in_its_sphere_in_HSE06": {"p": 0.002}, "isotropic_a_MHz": {"HSE06": 0.65, "DD-PBE0": 0.72, "r²SCAN": 0.89, "PBEsol": 1.06, "PBEsol on the mesh": 1.06}, "core's_part_of_a_in_HSE06_MHz": -0.06, "axial_b_MHz": {"HSE06": 0.11, "DD-PBE0": 0.12, "r²SCAN": 0.13, "PBEsol": 0.14, "PBEsol on the mesh": 0.13}, "principal_values_in_HSE06_MHz": [0.88, 0.55, 0.54], "axis_of_b_in_HSE06": "0.26 -0.15 0.95", "quadrupole_coupling_eQVzz/h_MHz": {"HSE06": 0.17, "DD-PBE0": 0.17, "r²SCAN": 0.17, "PBEsol": 0.17, "PBEsol on the mesh": 0.16}, "η_in_HSE06": 0.18}, {"nucleus": "¹⁴N", "count": 6, "place_Å": "-1.60 2.76 -3.15", "from_the_nearest_atom_with_the_most_spin_Å": 4.49, "neighbours": "4 Ga at 1.93 to 1.96 Å", "spin_on_each_atom": {"HSE06": 0.003, "DD-PBE0": 0.003, "r²SCAN": 0.003, "PBEsol": 0.003, "PBEsol on the mesh": 0.003}, "spin_in_its_sphere_in_HSE06": {"p": 0.001}, "isotropic_a_MHz": {"HSE06": 0.47, "DD-PBE0": 0.5, "r²SCAN": 0.61, "PBEsol": 0.66, "PBEsol on the mesh": 0.65}, "core's_part_of_a_in_HSE06_MHz": -0.05, "axial_b_MHz": {"HSE06": 0.1, "DD-PBE0": 0.1, "r²SCAN": 0.11, "PBEsol": 0.11, "PBEsol on the mesh": 0.11}, "principal_values_in_HSE06_MHz": [0.67, 0.38, 0.35], "axis_of_b_in_HSE06": "0.55 -0.43 0.71", "quadrupole_coupling_eQVzz/h_MHz": {"HSE06": -0.08, "DD-PBE0": -0.07, "r²SCAN": -0.07, "PBEsol": -0.07, "PBEsol on the mesh": -0.07}}], "agreement_between_methods": {"about": "Each is against HSE06. The overlap is 1 − Σ|s − s′|/Σ(|s| + |s′|) over all atoms, and is 1 where their spins are the same. The counts and the mean are over the shells above that have a principal value of 5 MHz or more in HSE06, and the mean is of the changes' sizes, in the principal value whose axis lies nearest to that of HSE06's largest.", "DD-PBE0": {"overlap_of_the_atoms'_spins": 0.99, "shells_with_the_same_sign_of_a": "4 of 4", "same_strongest_shell": true, "mean_change_in_the_largest_principal_value_percent": 4}, "r²SCAN": {"overlap_of_the_atoms'_spins": 0.98, "shells_with_the_same_sign_of_a": "4 of 4", "same_strongest_shell": false, "mean_change_in_the_largest_principal_value_percent": 18}, "PBEsol": {"overlap_of_the_atoms'_spins": 0.94, "shells_with_the_same_sign_of_a": "4 of 4", "same_strongest_shell": false, "mean_change_in_the_largest_principal_value_percent": 28}}, "host_crystal": {"space_group": "P6_3mc", "primitive_cell_Å": ["3.1839 0.0000 0.0000", "-1.5920 2.7574 0.0000", "0.0000 0.0000 5.1846"], "supercell_matrix": [[3, -1, 1], [-2, -3, 2], [1, -2, -2]], "nearest_image_Å": 12.6}, "run_times": ["a rough start in PBEsol or PBEsol+U, an HSE06 relaxation, and the couplings in HSE06 and then in the three other methods, and in PBEsol on a mesh, in VASP (156 atoms): 10,682 s on 32 vCPUs (AMD EPYC)."]}